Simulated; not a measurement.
{"formula": "HfNbP", "space_group": "Pnma", "property": "electric field gradients and quadrupole couplings", "method": {"name": "r²SCAN", "program": "dft", "known_error": "In our tests on 74 crystals, 83 quadrupole couplings of various elements lay typically 10% from the measured ones, and within 25% four times in five, though small ones can be far off."}, "notes": ["The gradients are for atoms at rest. Vzz is the tensor's principal value of largest size. A coupling is the size of eQVzz/h, for the isotope's tabulated quadrupole moment Q (Stone, IAEA, INDC(NDS)-0833, 2021).", "Spin–orbit coupling is left out, which can move the gradients at and beside Hf. In our tests it moved some heavy elements' by next to nothing, and Bi's in Bi₂Se₃ by over half."], "caution": "Some of these results are doubtful; see the notes after them.", "structure": {"cell": {"a": 6.861, "b": 3.528, "c": 8.296}, "sites": [["Hf", "4c", 0.0332, 0.25, 0.1674], ["Nb", "4c", 0.1409, 0.25, 0.5599], ["P", "4c", 0.2624, 0.25, 0.8559]], "relaxed_in": "r²SCAN", "starting_structure": "a calculated one from the Materials Project"}, "values": {"sites": {"Hf": {"Vzz_1e21_V_per_m2": 2.29, "asymmetry": 0.77, "isotope": "177Hf", "quadrupole_coupling_size_MHz": 187, "highest_NQR_line_MHz": 37.5}, "Nb": {"Vzz_1e21_V_per_m2": -4.33, "asymmetry": 0.02, "Vzz_axis": "at 83° to its shortest bond (to P)", "isotope": "93Nb", "quadrupole_coupling_size_MHz": 33.5, "highest_NQR_line_MHz": 5.58}, "P": {"Vzz_1e21_V_per_m2": 2.57, "asymmetry": 0.0}}}, "ground_state": {"method": "r²SCAN", "program": "dft", "energy_above_hull_meV_per_atom": 0, "magnetic_order": "none"}, "notes_on_the_results": {"notes": ["Among the atoms of Nb, Vzz lies along 2 different directions.", "By Löwdin's projections, Nb's d orbitals hold 4.50 electrons, and dxy + dx²−y² − (dxz + dyz)/2 − dz² is −0.11, with z along the axis of Vzz. These counts move charge from anions to cations, so they compare only between sites with like neighbours, and to about 0.03 electron. A positive imbalance makes Vzz more positive, but uneven p orbitals, which aren't counted, often outweigh it.", "At Hf and P, a coarser mesh of k-points may change the gradient by up to a quarter, or by 0.04 × 10²¹ V/m² where it is small."]}, "run_times": {"this_property": ["r²SCAN single point with electric field gradients (12 atoms, 900 k-points): 13 s on 16 vCPUs (AMD EPYC).", "r²SCAN single point with electric field gradients (12 atoms, 420 k-points): 21 s on 4 vCPUs (AMD EPYC).", "r²SCAN single point (12 atoms, 420 k-points): 40 s on 4 vCPUs (AMD EPYC).", "Together these used 7.5 vCPU-minutes."]}}